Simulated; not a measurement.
{"formula": "RbNaTe5", "space_group": "Cm", "property": "spin–orbit splittings at the band edges", "method": {"name": "r²SCAN with spin–orbit coupling", "program": "our DFT code", "known_error": "In our tests on 11 semiconductors with no atom heavier than tellurium, r²SCAN's split-off energies were typically 5% under the measured ones (in Carrier and Wei, arXiv:cond-mat/0403409), while its gaps are usually too narrow, and its spin splittings have had only one test against measurement (Sakano et al., arXiv:1205.3005)."}, "notes": ["The bands, and so the gap, were made self-consistent with spin–orbit coupling, with no atom moved.", "Coordinates of k are in the reciprocal axes of the conventional cell.", "The remaining notes are on the crystal's structure and ground state.", "The ground state's two gaps alone don't show whether spin–orbit coupling has inverted the bands."], "caution": "Some of these results are doubtful; see the notes after them.", "structure": {"cell": {"a": 11.088, "b": 8.968, "c": 5.65, "beta": 114.85}, "sites": [["Rb", "2a", 0, 0, 0], ["Na", "2a", 0.4104, 0, 0.7673], ["Te", "2a", 0.6897, 0, 0.344], ["Te", "4b", 0.087, 0.2616, 0.5844], ["Te", "4b", 0.2797, 0.2411, 0.0973]], "relaxed_in": "r²SCAN+rVV10", "starting_structure": "a calculated one from the Open Quantum Materials Database"}, "values": {"r²SCAN_gap_without_the_coupling_eV": 0.17, "r²SCAN_gap_with_the_coupling_eV": 0.16, "valence_top_at": "near k = (0, 0.01, 0)", "conduction_bottom_at": "near k = (0, 0.08, 0.5)", "valence_spin_splitting_meV": 5, "valence_spin_splitting_coefficient_α_eV_Å": 0.34, "conduction_spin_splitting_meV": 38, "conduction_spin_splitting_coefficient_α_eV_Å": 0.35}, "ground_state": {"method": "r²SCAN+rVV10", "program": "our DFT code", "energy_above_hull_meV_per_atom": 56, "magnetic_order": "none"}, "repeats": [{"of": "a study of the band edges with spin–orbit coupling", "report": ["VASP calculated the crystal again in r²SCAN with spin–orbit coupling, self-consistently and with no atom moved. VASP's levels were taken at the k-points of our DFT code's edges. The bands without the coupling are our DFT code's, and so is the finding of which levels have opposed spins.", "Band gap with the coupling: 0.14 eV, indirect, from a point near k = (0, 0.01, 0) to a point near k = (0, 0.08, 0.5). Here k is in the reciprocal axes of the conventional cell.", "Without the coupling, neither edge is a threefold level that lies clear of the other bands, so no split-off energy is given.", "Spins at the valence edge: the band's two branches lie 4.8 meV apart. The edge lies 0.007 Å⁻¹ from Γ, where time reversal makes them meet, and 1.2 meV higher than the band there. Near Γ they part by 2αk, with a linear coefficient α of 0.33 eV Å along [0 1 0], 0.07 along [1 0 0], and next to nothing at right angles to both.", "Spins at the conduction edge: the band's two branches lie 37 meV apart. The edge lies 0.058 Å⁻¹ from the zone-boundary point k = (0, 0, 0.5), where time reversal makes them meet, and 9.0 meV lower than the band there. Near that point they part by 2αk, with a linear coefficient α of 0.33 eV Å along [0 1 0], 0.24 roughly along [1 0 2], and next to nothing at right angles to both."]}], "notes_on_the_results": {"notes": ["r²SCAN's gap with the coupling, 0.16 eV, is well under HSE06's with spin–orbit coupling, 0.44, which can make the spin splittings many times too large.", "Without the coupling, neither edge is a threefold level that lies clear of the other bands, so no split-off energy is given.", "Spins at the valence edge: the band's two branches lie 4.9 meV apart. The edge lies 0.007 Å⁻¹ from Γ, where time reversal makes them meet, and 1.3 meV higher than the band there. Near Γ they part by 2αk, with a linear coefficient α of 0.34 eV Å along [0 1 0], 0.07 roughly along [3 0 1], and next to nothing at right angles to both. The spins keep mostly to one axis, roughly along [2 0 3]. Their component along it makes up 96% of their squared length, with each direction of k weighted by its splitting squared. Rashba's pattern makes up 65% of the spins' squared length, with the same weights.", "Spins at the conduction edge: the band's two branches lie 38 meV apart. The edge lies 0.058 Å⁻¹ from the zone-boundary point k = (0, 0, 0.5), where time reversal makes them meet, and 9.5 meV lower than the band there. Near that point they part by 2αk, with a linear coefficient α of 0.35 eV Å along [0 1 0], 0.24 roughly along [1 0 2], and next to nothing at right angles to both. The spins mix Rashba's pattern with Dresselhaus's. Their component along any one axis makes up at most 70% of their squared length, with each direction of k weighted by its splitting squared. Rashba's pattern makes up 44% of the spins' squared length, with the same weights.", "The remaining notes are on the crystal's structure and ground state.", "In r²SCAN+rVV10, a gap as narrow as this crystal's is often half the real one, or less."]}, "run_times": {"this_property": ["Our DFT code, r²SCAN single point, 2 runs (7 atoms): 10 s (36 k-points) and 25 s (147 k-points) on 4 vCPUs (Intel Xeon).", "Our DFT code, r²SCAN single point with band energies (7 atoms, 96 k-points, bands at 173 k-points): 20 s on 16 vCPUs (Intel Xeon).", "Our DFT code, r²SCAN single point with band energies (7 atoms, 96 k-points, bands at 55 k-points): 36 s on 4 vCPUs (Intel Xeon).", "Our DFT code, r²SCAN+SOC single point with band energies (7 atoms, 75 k-points, with a search for the band edges over many further k-points): 55 s on 16 vCPUs (Intel Xeon).", "Together these used 25 vCPU-minutes."]}}